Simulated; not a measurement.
{"material": "amorphous Mo₆₈Ni₁₈P₁₄", "family": "amorphous metals", "design": {"base": "Mo", "second": "P", "second_percent": 14, "third": "Ni", "third_percent": 18, "fourth": null, "fourth_percent": 0}, "nominal_atomic_percent": {"Mo": 68.0, "Ni": 18.0, "P": 14.0}, "method": "One cell of this glass, which learned potentials quenched from the melt and DFT then relaxed. One cell's values scatter about the glass's. So fast a quench leaves more disorder than a real glass has, and the composition may really crystallise or unmix. VASP then calculated the cells in r²SCAN at one k-point, without spin. A cell counts as relaxed if no force is over 0.15 eV/Å. For the moduli, our DFT code relaxed the atoms of this cell further, to a tolerance of 0.01 eV/Å, in r²SCAN at one k-point, at VASP's volume and with spin treated as in VASP. No atom moved by more than 0.04 Å. Our DFT code then relaxed the atoms again under each of six strains, at ±1%. A cell gives no moduli if an atom then moves by over 0.15 Å. One k-point is coarse for a metal, so a finer mesh could move the moduli either way. The moduli are Voigt's averages, an upper bound. Neighbours are counted within the mean of their solid-angle shells (but within 0.4 Å of the sum of their covalent radii for a pair of B or P with B, Si, P or Ge), and their means are over the atoms. The mean bond length averages each kind of bond's median. The formation energy is from the elements' crystals and molecules, whose runs had their own cutoff and k-meshes, with no correction.", "check_against_measurements": {"summary": "Against measurements on amorphous metals, this method's mean error, and its root-mean-square error in a change, were: density 3% high and 9% (31 cases); Young's modulus 9% low and 17% (58 cases, and 2 with no value). Over amorphous materials of all sorts, they were 1% high and 2% for 50 bond lengths, and 1% high and 13% for 53 coordination numbers. No formation energy or thermal conductivity was compared. Magnetisations were compared almost only for alloys rich in Fe, Co and Ni. The spins start parallel, so a dilute alloy can keep a moment here and really be no ferromagnet, as Co₄₅Y₅₅ did, with 0.12 T. Moduli for which DFT relaxed the atoms under strain, as here, weren't compared with measurements. In those that were, a learned potential proposed how the atoms shift, which relaxes them less fully, and so gives stiffer values. So this record's method is probably further below measured moduli, on average, than that comparison shows.", "properties": {"density": {"bar": "missed, with an error in a change of 9%, against a bar of 5.5% and 80% for predicting no change", "least_change_taken_as_resolved": "10%"}, "Young's modulus": {"bar": "unchecked", "least_change_taken_as_resolved": "22%"}}}, "atoms_in_the_cell": {"Mo": 68, "Ni": 18, "P": 14}, "density_g_per_cm3": 9.258, "youngs_modulus_gpa": 161.492, "mean_coordination": 12.34, "mean_bond_length_angstrom": 2.737, "formation_energy_ev_per_atom": -0.0, "bulk_modulus_gpa": 242.146, "shear_modulus_gpa": 58.139, "failures": [], "structure_from_the_learned_potential": {"cubic_cell_side_angstrom": 11.308, "positions_angstrom": {"Mo": [[3.256, 9.458, 4.747], [6.781, 7.271, 11.011], [0.763, 10.691, 9.972], [10.238, 1.77, 6.305], [9.781, 7.048, 6.822], [10.611, 10.308, 7.059], [3.796, 4.745, 6.979], [10.079, 8.205, 2.489], [5.168, 1.038, 10.571], [6.033, 9.525, 3.075], [5.7, 5.517, 9.432], [0.034, 3.937, 10.972], [10.437, 3.529, 2.168], [5.183, 5.217, 0.857], [3.799, 0.535, 8.281], [7.957, 0.488, 6.543], [5.162, 10.801, 6.273], [9.084, 2.009, 0.631], [2.346, 0.694, 5.635], [9.27, 10.588, 4.512], [1.626, 7.624, 3.633], [9.984, 10.416, 0.247], [9.613, 2.92, 8.997], [0.755, 1.255, 8.033], [3.303, 4.945, 4.22], [3.119, 6.802, 8.132], [6.264, 10.517, 8.808], [3.386, 10.285, 10.519], [3.166, 4.8, 10.14], [4.649, 2.39, 5.839], [1.147, 5.557, 5.997], [6.92, 1.693, 8.457], [6.315, 1.297, 1.752], [3.503, 1.049, 1.373], [8.861, 2.072, 3.931], [4.428, 0.64, 3.728], [2.221, 3.951, 1.319], [8.129, 9.259, 10.104], [5.965, 5.07, 4.812], [4.717, 3.288, 2.762], [0.977, 8.431, 0.63], [9.289, 0.125, 8.921], [2.88, 6.59, 1.508], [10.566, 8.566, 9.118], [0.701, 1.463, 1.186], [0.956, 4.187, 8.484], [5.401, 8.055, 6.137], [7.895, 7.619, 4.652], [9.672, 7.311, 0.072], [8.411, 4.962, 11.14], [7.215, 6.224, 6.857], [4.705, 7.154, 3.685], [6.815, 3.092, 10.758], [3.443, 9.369, 2.058], [8.064, 9.11, 7.329], [10.545, 6.251, 4.248], [1.181, 6.314, 10.514], [2.19, 2.465, 3.473], [9.98, 4.433, 6.8], [2.116, 10.151, 7.381], [1.076, 8.111, 6.378], [2.319, 2.123, 10.326], [3.968, 7.642, 10.585], [1.555, 3.074, 5.959], [5.771, 9.955, 0.444], [7.372, 3.857, 2.174], [8.527, 4.793, 4.363], [7.213, 6.639, 2.334]], "Ni": [[8.115, 11.094, 2.074], [1.856, 8.545, 9.32], [10.939, 3.647, 4.582], [7.567, 0.369, 10.845], [4.138, 9.182, 8.294], [7.674, 3.144, 6.233], [0.107, 10.227, 2.488], [7.865, 4.435, 8.571], [10.178, 5.573, 9.251], [4.733, 3.025, 8.869], [0.11, 1.201, 4.107], [2.078, 11.247, 3.234], [8.259, 6.882, 9.051], [6.071, 7.871, 8.631], [0.72, 10.111, 4.855], [0.295, 6.011, 1.691], [7.986, 8.896, 1.352], [6.861, 0.395, 4.221]], "P": [[1.112, 4.886, 3.414], [2.827, 2.697, 7.947], [0.546, 6.597, 8.203], [1.72, 10.683, 0.972], [4.377, 3.077, 0.23], [5.168, 7.732, 1.41], [9.406, 5.721, 2.039], [3.215, 7.019, 5.646], [6.049, 4.016, 7.378], [7.062, 9.774, 5.241], [6.531, 2.6, 4.249], [11.033, 1.558, 10.297], [10.093, 0.633, 2.419], [10.367, 8.578, 4.967]]}}, "structure_relaxed_by_dft": {"cubic_cell_side_angstrom": 11.286, "positions_angstrom": {"Mo": [[3.302, 9.534, 4.965], [6.703, 7.231, 11.006], [0.636, 10.658, 9.99], [10.29, 1.45, 6.175], [9.81, 7.087, 6.762], [10.549, 10.197, 7.139], [3.896, 4.699, 6.853], [10.088, 8.204, 2.507], [5.123, 1.043, 10.584], [5.946, 9.608, 3.163], [5.686, 5.474, 9.357], [0.071, 3.78, 10.759], [10.436, 3.503, 2.157], [5.089, 5.244, 0.891], [4.068, 0.547, 8.238], [7.921, 0.449, 6.596], [5.318, 10.789, 6.178], [8.975, 2.006, 0.68], [2.504, 0.794, 5.65], [9.413, 10.499, 4.359], [1.566, 7.732, 3.614], [9.896, 10.256, 0.352], [9.586, 2.824, 8.794], [0.571, 1.657, 8.167], [3.29, 5.014, 4.08], [3.238, 6.707, 8.16], [6.087, 10.319, 8.881], [3.353, 10.263, 10.39], [3.131, 4.879, 10.187], [4.916, 2.269, 5.957], [1.187, 5.715, 5.909], [6.806, 1.7, 8.455], [6.227, 1.269, 1.772], [3.443, 1.112, 1.335], [8.86, 2.097, 3.91], [4.485, 0.665, 3.728], [2.145, 3.942, 1.303], [8.012, 9.214, 10.22], [5.917, 5.063, 4.766], [4.707, 3.313, 2.725], [0.957, 8.431, 0.671], [9.158, 0.014, 8.968], [2.807, 6.635, 1.481], [10.441, 8.487, 9.189], [0.643, 1.426, 1.148], [1.15, 4.345, 8.36], [5.535, 7.959, 6.084], [7.998, 7.595, 4.505], [9.655, 7.266, 0.082], [8.517, 4.924, 11.069], [7.28, 6.102, 6.79], [4.663, 7.19, 3.64], [6.788, 3.142, 10.796], [3.43, 9.345, 2.127], [7.959, 8.973, 7.39], [10.515, 6.187, 4.18], [1.057, 6.276, 10.512], [2.254, 2.422, 3.417], [10.039, 4.437, 6.798], [1.803, 10.616, 7.649], [1.383, 8.35, 6.565], [2.296, 2.135, 10.189], [3.956, 7.67, 10.498], [1.566, 3.191, 5.857], [5.721, 9.97, 0.468], [7.428, 3.857, 2.124], [8.499, 4.736, 4.42], [7.023, 6.52, 2.408]], "Ni": [[8.042, 11.027, 2.037], [1.793, 8.507, 9.252], [10.862, 3.595, 4.597], [7.503, 0.38, 10.841], [3.886, 9.178, 7.85], [7.888, 3.069, 6.334], [0.17, 10.198, 2.551], [7.88, 4.413, 8.593], [10.163, 5.538, 9.157], [4.622, 3.072, 8.998], [0.145, 1.257, 3.966], [2.124, 11.184, 3.259], [8.175, 6.826, 9.045], [5.843, 7.751, 8.519], [0.746, 10.35, 5.029], [0.226, 5.956, 1.634], [7.888, 8.742, 1.572], [6.984, 0.394, 4.205]], "P": [[1.059, 4.85, 3.387], [2.929, 2.571, 7.696], [0.571, 6.699, 8.163], [1.766, 10.665, 0.927], [4.326, 3.114, 0.189], [5.112, 7.775, 1.384], [9.297, 5.691, 2.054], [3.263, 7.042, 5.641], [6.1, 3.905, 7.428], [7.249, 9.718, 5.21], [6.541, 2.608, 4.188], [10.72, 1.389, 10.379], [10.023, 0.57, 2.407], [10.645, 8.535, 5.004]]}}, "run_times": ["tight r²SCAN relaxation in our DFT code, 6 runs (100 atoms): 30 to 172 s each on 16 vCPUs (AMD EPYC, Intel Xeon).", "r²SCAN relaxations in our DFT code at a strain of each sign, 22 runs (100 atoms): 63 to 214 s each on 16 vCPUs (AMD EPYC, Intel Xeon)."]}